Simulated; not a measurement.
{"formula": "CsNS2O4F2", "space_group": "P2_1/c", "property": "refractive index and optical absorption", "method": {"name": "r²SCAN by independent particles, moved to HSE06's gap, without excitons, local fields, phonons or spin–orbit coupling", "program": "dft", "known_error": "In our tests on 54 crystals with direct gaps over 1.2 eV, it missed the refractive index measured below the gap by 3% on average, while Abbe numbers were about a quarter too high, and absorption near the edge was often only half the measured."}, "notes": ["The onsets share the error of HSE06's gap. In our tests on 19 crystals other than halides to which it gave over 6 eV, HSE06 missed the measured gap, mostly an edge of absorption, by 0.65 eV on average, and was usually too narrow.", "The remaining notes are on the crystal's structure and ground state.", "The gap in r²SCAN is typically 20 to 30% too narrow, by our tests."], "values": {"refractive_index_at_long_wavelengths": 1.53, "electronic_permittivity": 2.34, "refractive_index_at_589_nm": 1.54, "refractive_index_at_589_nm_by_polarisation": {"along b": 1.53, "nearly perpendicular to the ab plane": 1.54, "at 6° from a": 1.55}, "birefringence_at_long_wavelengths": 0.022, "birefringence_at_589_nm": 0.022, "abbe_number": 72, "onset_of_direct_absorption_at_1_per_μm_eV": 8.13, "onset_above_band_gap_eV": 0.49, "onset_of_direct_absorption_at_10_per_μm_eV": 8.18, "direct_absorption_at_589_nm_per_μm": 0, "efficiency_of_an_ideal_solar_cell_0.5_μm_thick_by_direct_absorption_percent": 0.0}, "structure": {"cell": {"a": 7.913, "b": 8.479, "c": 12.163, "beta": 120.49}, "sites": [["Cs", "4e", 0.2328, 0.2422, 0.0901], ["N", "4e", 0.3888, 0.7092, 0.4466], ["S", "4e", 0.2152, 0.6044, 0.3447], ["S", "4e", 0.3595, 0.6827, 0.041], ["O", "4e", 0.0943, 0.535, 0.3882], ["O", "4e", 0.1773, 0.5986, 0.9849], ["O", "4e", 0.2885, 0.5091, 0.2815], ["O", "4e", 0.4619, 0.1011, 0.3778], ["F", "4e", 0.0734, 0.7275, 0.24], ["F", "4e", 0.3409, 0.693, 0.6335]], "relaxed_in": "r²SCAN", "starting_structure": "a calculated one from the Materials Project"}, "ground_state": {"method": "r²SCAN", "program": "dft", "energy_above_hull_meV_per_atom": 105, "magnetic_order": "none"}, "notes_on_the_results": {"notes": ["Every transition is moved up by 1.08 eV, which makes the least direct gap 7.68 eV, as in HSE06. The band gap in HSE06 is 7.64 eV, and without phonons nothing is absorbed between the two.", "The transition across r²SCAN's least direct gap, at Γ, is forbidden or nearly so: its Kane energy 2|p|²/m is under 0.01 eV. The first transition at that point whose mean Kane energy is 1 eV or more lies 0.58 eV higher.", "Direct absorption that is under 1 per μm, but can still matter in a thick piece, begins at the least direct gap of 7.68 eV.", "Some polarisation reaches 1 per μm at 8.11 eV, and at 8.29 eV all of them do, a spread of 0.18 eV. The first polarisation lies perpendicular to the ab plane and the last along a, 87° apart.", "Up to 15 eV, the mean ε₂, smoothed by 0.1 eV, has peaks of 1.6 at 8.5 eV, 2.1 at 9.3 eV, 3.1 at 11.0 eV and 2.1 at 12.9 eV."]}, "run_times": {"this_property": ["HSE06 single point with band energies (40 atoms, 12 k-points, bands at 7 k-points): 41 s on 32 vCPUs (AMD EPYC).", "r²SCAN single point with independent-particle optics (40 atoms, 24 k-points, 12-point k-mesh for the optics, 289 bands, k·p interpolation between the k-points): 56 s on 16 vCPUs (AMD EPYC).", "r²SCAN single point with independent-particle optics (40 atoms, 24 k-points, 1 k-point for the optics, 101 empty bands): 22 s on 16 vCPUs (AMD EPYC).", "Together these used 43 vCPU-minutes."]}}